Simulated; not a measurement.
{"formula": "K4Zn3PdF12", "space_group": "Im-3m", "property": "refractive index and optical absorption", "method": {"name": "r²SCAN by independent particles, moved to HSE06's gap, without excitons, local fields, phonons or spin–orbit coupling", "program": "dft", "known_error": "We have no test on magnets, and in our tests on 54 other crystals with direct gaps over 1.2 eV, it missed the refractive index measured below the gap by 3% on average."}, "notes": ["In a magnet one shift for all transitions is crude, and those within an ion's own shell, which colour many such crystals, are missing. Its magnetic order, with its orbitals, has less symmetry than the given structure, and so adds to any difference between polarisations. Domains, or warmth, would average that part out.", "The onsets share the error of HSE06's gap. In our one test on a magnet of a 4d or 5d metal HSE06's gap was about 2 eV wider than the measured one, and in 44 magnetic insulators of 3d metals it missed by 0.7 eV on average.", "The remaining notes are on the crystal's structure and ground state.", "r²SCAN can choose the wrong magnetic order, or give one to a crystal that really has none."], "caution": "Some of these results are doubtful; see the notes after them.", "structure": {"cell": {"a": 8.215}, "sites": [["K", "8c", 0.25, 0.25, 0.25], ["Zn", "6b", 0, 0.5, 0.5], ["Pd", "2a", 0, 0, 0], ["F", "12d", 0.25, 0, 0.5], ["F", "12e", 0.2605, 0, 0]], "relaxed_in": "r²SCAN", "starting_structure": "a calculated one from the Alexandria database"}, "values": {"refractive_index_at_long_wavelengths": 1.52, "electronic_permittivity": 2.31, "refractive_index_at_589_nm": 1.54, "abbe_number": 47, "onset_of_direct_absorption_at_1_per_μm_eV": 4.01, "onset_above_band_gap_eV": 0.1, "onset_of_direct_absorption_at_10_per_μm_eV": 4.14, "direct_absorption_at_589_nm_per_μm": 0, "efficiency_of_an_ideal_solar_cell_0.5_μm_thick_by_direct_absorption_percent": 0.0}, "ground_state": {"method": "r²SCAN", "program": "dft", "energy_above_hull_meV_per_atom": 13, "magnetic_order": "antiferromagnetic"}, "notes_on_the_results": {"notes": ["Every transition is moved up by 1.77 eV, which makes the least direct gap 4.01 eV, as in HSE06. The band gap in HSE06 is 3.91 eV, and without phonons nothing is absorbed between the two. The calculated cell, of 40 atoms, is nearly 8 copies of a smaller one, whose bands it folds together, so the least direct gap here may be an indirect gap of that smaller cell.", "The transition across r²SCAN's least direct gap is weak: its Kane energy 2|p|²/m is 0.01 eV, as a mean over polarisations. That is summed over the 2 transitions within about 0.03 eV of the lowest. The first transition at that point whose mean Kane energy is 1 eV or more lies 1.57 eV higher.", "Some polarisation reaches 1 per μm at 4.01 eV, and at 4.13 eV all of them do, a spread of 0.12 eV.", "Up to 11 eV, the mean ε₂, smoothed by 0.1 eV, has peaks of 0.27 at 4.1 eV, 1.3 at 5.6 eV and 1.4 at 9.0 eV.", "The order of its spins splits polarisations that the given structure makes alike, so the spread of the onsets is unsure, and the birefringence may owe something to that order.", "The remaining notes are on the crystal's structure and ground state.", "The spins lie 7.1 Å or more apart and hardly couple, so they would be paramagnetic at all but the lowest temperatures.", "Without a U, the gap in r²SCAN of a compound with moments on an open d shell can be several times too narrow."]}, "run_times": {"this_property": ["HSE06 single point with band energies (40 atoms, 16 k-points, bands at 7 k-points, spin-polarised): 45 s on 32 vCPUs (AMD EPYC).", "r²SCAN single point with independent-particle optics (40 atoms, 108 k-points, 303 bands, k·p interpolation between the k-points, spin-polarised): 2.7 min on 16 vCPUs (Intel Xeon).", "r²SCAN single point with independent-particle optics (40 atoms, 108 k-points, 1 k-point for the optics, 67 empty bands, spin-polarised): 69 s on 16 vCPUs (Intel Xeon).", "Together these used 85 vCPU-minutes."]}}